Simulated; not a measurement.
{"formula": "Bi2O3", "space_group": "P2_1/c", "property": "the band gap in the modified Becke–Johnson potential, a semilocal stand-in for a hybrid", "method": {"name": "the mBJ potential, starting from the crystal as relaxed in r²SCAN", "program": "VASP 6.6.1", "run_in": "mBJ", "in_general": "Tran and Blaha's potential (2009) is made for gaps. It is self-consistent on the ground state's structure and magnetic order, without spin–orbit coupling. In our tests against measured gaps, it erred by 0.2 eV without bias for 29 common s–p semiconductors, where r²SCAN was 0.55 too low. mBJ averaged 0.7 too low for wide-gap insulators, 0.4 for empty d shells and 1.3 for copper(I). Open d shells can be far off. VASP gives the potential and its levels, and our own scripts find the band edges.", "caveats": ["The authors of mBJ fitted its two parameters to the measured band gaps of 23 solids, and this crystal may have been among them."]}, "structure": {"cell": {"a": 5.87, "b": 8.222, "c": 7.514, "beta": 112.94}, "sites": [["Bi", "4e", 0.0239, 0.1821, 0.3623], ["Bi", "4e", 0.4589, 0.5419, 0.723], ["O", "4e", 0.232, 0.5288, 0.9911], ["O", "4e", 0.2652, 0.5478, 0.3731], ["O", "4e", 0.277, 0.1963, 0.2084]], "relaxed_in": "r²SCAN", "starting_structure": "a measured one from the Crystallography Open Database"}, "values": {"band_gap_in_mBJ_in_eV": 3.27, "excess_of_the_least_direct_gap_over_the_band_gap_in_mBJ_in_eV": 0.21}, "notes_on_the_results": {"notes": ["Band gap in mBJ, by VASP, on the structure that r²SCAN gave: 3.27 eV, indirect, from a point near k = (0.14, 0, −0.52) to Γ. The least direct gap is 3.47 eV, at a point near k = (0.33, 0, 0.19). Here k is in the reciprocal axes of the conventional cell.", "The potential's strength c, which follows from the cell's mean of |∇ρ|/ρ, is 1.37. Becke and Johnson's own potential has c = 1.", "Band gap in r²SCAN itself, by our DFT code in the ground state: 2.76 eV, indirect, from a point near k = (0.14, 0, −0.52) to Γ."]}, "run_times": {"this_calculation": ["VASP, mBJ ground state and band-edge search (20 atoms, 36 k-points): 8.0 min on 16 vCPUs (Intel Xeon)."]}}